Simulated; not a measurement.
{"film": "amorphous In–Ga oxide (In:Ga = 1:1)", "atoms_in_a_cell": {"In": 36, "Ga": 36, "O": 108}, "method": "Plane-wave PAW calculations in our DFT code, on periodic amorphous cells of about 72 metal atoms, which a learned potential quenched and r²SCAN relaxed. The other methods are single points there, and the nuclei are at rest. DD-PBE0 has 1/ε∞ of exact exchange, and HISS is a double range-separated hybrid. DD-RSH-CAM has Thomas and Fermi's range here, counting the d shells, which isn't fitted to ε(q) as the published method's is. In the gaps that share is 0.275 and that range 1.28 Å⁻¹, while for ε∞ DD-PBE0's share is 1.11 over r²SCAN's ε∞ of the cell. The structures are from the one k-point (¼, ¼, ¼), and the levels and masses from a 2×2×2 mesh that includes Γ. Permittivities are by perturbation theory, with the field on a shifted 2×2×2 mesh. The middle of the smooth cutoff is at 540 eV, or 510 in the hybrids and 570 in TASK, and the ageing's trials were at 330.", "film's_making": "The film is modelled by 8 cubic, periodic and stoichiometric cells of 180 atoms, with no surface and no hydrogen of their own. A learned potential cooled each from a melt, at 10 K/ps from 1,900 to 700 K, at no pressure. r²SCAN relaxed the cells to zero pressure, though a cube keeps a shear stress of about 1 GPa, and aged them: it put a vacancy (neutral, and +2) or a proton at each O, or a hydride beside each metal atom, relaxed, undid that and relaxed again, and kept any form that was over 0.04 eV lower with no O–O or metal–metal bond. A wider search can still find lower ones. A sputtered or ALD film isn't made so, and its structure may differ.", "definitions": "The gap is from the highest filled level to the lowest empty one. The former is a localised tail state, so it isn't a Tauc gap. An edge's zero is the electrostatic potential within 0.5 Å of the O nuclei, less the free atom's, as a mean. It depends on the PAW datasets, so only changes between films in one method mean anything. Those aren't band offsets, since the zero moves with O's neighbours, as a core level does. The mass is the mean of three at the conduction band's minimum, with no carriers. The ions' part is harmonic and at fixed strain, and one soft mode can raise it greatly, so a film's is its cells' median. A metal atom is bonded to each O within 2.65 Å for In, 2.4 for Ga and 2.5 for Zn. The number of atoms that a state is spread over is the inverse of the sum of their shares' squares. Bragg strength is the mean of the three largest |⟨exp(ik·r)⟩|², and crystal-like atoms are counted by Steinhardt's q₆, each for the more ordered of the cations and the anions. A cell that passed 0.35 or 25% was dropped.", "known_errors": "In one cell of InGaZnO₄, Γ alone gave gaps within 0.05 eV (1.1%) of this mesh's in r²SCAN, TASK, HSE06, PBE0, DD-RSH-CAM and G₀W₀, and finer meshes raised r²SCAN's ε∞ by 0.4%. G₀W₀'s gap there, at Γ, was 21% wider from HSE06 than from r²SCAN. Before any ageing, eight cells of InGaZnO₄ that were three times as large had mean gaps at Γ 11 ± 4% narrower in r²SCAN and 7 ± 2% in HSE06 than eight of this size (with standard errors). So the gap isn't converged in size, probably since a larger cell holds a deeper tail state. In r²SCAN those cells were 1.3 ± 0.8% denser, and their mean bonds 0.1 to 0.2% longer. For ten cells drawn at random across the films, r²SCAN in VASP (at 600 eV, with its own PAW datasets) gave gaps at Γ 1.2 to 2.7% narrower than our DFT code's, and pressures of 0.8 to 1.1 GPa, which our DFT code's stiffnesses turn into 0.8 to 1.2% more volume. With harder datasets, at 750 eV and Γ alone, one of them had −0.6 GPa.", "lab_check": "Against measured films, r²SCAN's densities of InGaZnO₄, In₂O₃ and Ga₂O₃ were 2.3% off and the peaks of six bond lengths 0.9% (root mean squares), within our bars of 5 and 2%. Ten measured gaps, of eight compositions from In:Ga:Zn 1:0:1 to Ga₂O₃, were compared with the nearest of ours. On average HSE06's were 21% too narrow, which misses our bar of 15%, r²SCAN's 56%, TASK's 25% and those of G₀W₀ on r²SCAN 6%, while HISS's were 8% too wide, DD-PBE0's 9% and DD-RSH-CAM's 34%. A measured gap is an extrapolated onset, which leaves out the tail states that set these. HSE06's changes with composition were off by 18% of the measured changes (0.14 eV), within our bar of 50%. With no bar set, for InGaZnO₄ and Ga₂O₃ the root of DD-PBE0's ε∞ was 3 to 5% under the refractive index at 620 to 980 nm, and that ε∞ with the ions' part was 1 and 10% over the static permittivity. The masses and edges weren't checked.", "cell": 2, "structure_in_r²SCAN": {"cube's_side_Å": 13.2129, "positions_Å": ["In 12.962 9.146 10.427", "In 3.149 9.611 1.208", "In 11.789 4.683 7.750", "In 2.034 2.304 2.398", "In 8.109 8.428 0.176", "In 9.321 0.779 3.659", "In 0.327 0.218 3.764", "In 4.689 2.096 0.506", "In 11.335 5.980 4.491", "In 10.245 11.178 11.982", "In 1.712 4.171 8.362", "In 11.272 10.772 4.261", "In 4.966 3.714 10.114", "In 4.704 10.626 3.756", "In 6.835 11.095 8.795", "In 5.672 5.839 13.182", "In 13.167 10.219 0.986", "In 8.116 6.175 4.100", "In 0.633 8.623 4.166", "In 12.665 2.424 11.515", "In 8.386 8.667 10.360", "In 8.069 3.483 8.611", "In 11.873 2.835 2.066", "In 2.818 10.800 11.398", "In 4.406 0.926 4.200", "In 10.008 5.524 1.211", "In 12.214 1.100 7.319", "In 7.482 0.646 10.283", "In 9.398 0.930 13.022", "In 3.097 7.239 11.347", "In 7.477 11.553 5.047", "In 2.383 1.030 11.610", "In 0.083 12.472 9.887", "In 7.382 3.254 2.392", "In 9.058 6.255 7.179", "In 6.766 3.417 5.446", "Ga 6.493 8.477 5.701", "Ga 0.330 3.227 5.478", "Ga 7.562 3.585 12.317", "Ga 2.377 12.508 1.521", "Ga 11.902 8.418 6.954", "Ga 1.087 5.316 3.324", "Ga 4.606 9.043 8.634", "Ga 1.478 7.468 8.451", "Ga 12.633 0.033 0.589", "Ga 10.188 8.585 2.399", "Ga 8.929 0.727 7.212", "Ga 4.188 4.377 3.179", "Ga 10.199 3.188 5.168", "Ga 12.874 5.944 10.566", "Ga 2.774 0.659 8.071", "Ga 0.782 11.689 6.389", "Ga 5.540 9.099 11.451", "Ga 10.176 4.010 11.354", "Ga 2.456 4.183 11.587", "Ga 5.989 1.252 7.630", "Ga 4.230 11.831 6.679", "Ga 2.704 9.124 6.263", "Ga 10.367 11.089 8.723", "Ga 2.752 5.944 5.789", "Ga 5.699 5.896 7.255", "Ga 3.562 3.212 6.114", "Ga 11.219 7.818 12.448", "Ga 10.422 0.886 9.941", "Ga 13.169 5.186 0.197", "Ga 5.349 12.117 12.160", "Ga 8.979 11.437 1.956", "Ga 7.474 5.893 10.331", "Ga 5.531 7.451 2.617", "Ga 2.866 6.247 0.956", "Ga 9.066 9.483 6.410", "Ga 6.763 0.226 1.746", "O 9.902 9.129 11.890", "O 2.854 5.485 3.896", "O 9.533 4.995 5.156", "O 4.481 6.006 1.889", "O 5.246 12.428 5.068", "O 8.786 10.537 9.488", "O 8.751 9.633 1.892", "O 1.350 7.537 10.300", "O 13.189 8.551 8.221", "O 9.899 7.232 3.567", "O 6.320 3.627 0.583", "O 10.915 2.113 3.792", "O 1.223 5.655 1.502", "O 4.537 0.150 7.833", "O 0.060 6.573 4.115", "O 1.085 10.727 10.351", "O 3.516 3.501 1.653", "O 10.289 12.239 3.001", "O 4.418 8.853 2.654", "O 6.233 5.084 8.893", "O 11.607 6.008 12.991", "O 5.176 2.097 6.032", "O 1.325 9.314 2.374", "O 6.290 7.138 4.258", "O 2.778 0.936 0.633", "O 8.539 4.271 10.504", "O 10.367 1.897 6.569", "O 1.394 2.829 10.954", "O 2.427 12.589 6.668", "O 6.433 12.162 10.677", "O 9.261 4.120 12.995", "O 12.830 3.409 0.229", "O 9.773 4.501 8.000", "O 4.693 10.401 12.608", "O 11.694 9.598 2.529", "O 10.528 9.608 7.529", "O 0.145 5.611 8.800", "O 0.502 12.197 1.895", "O 8.347 2.676 4.266", "O 7.719 1.798 12.016", "O 11.598 10.977 10.118", "O 6.677 7.275 1.181", "O 9.520 12.959 11.067", "O 8.911 12.097 0.264", "O 12.001 8.917 5.186", "O 7.434 12.149 2.853", "O 2.871 8.743 8.020", "O 7.566 2.268 7.006", "O 1.880 0.360 9.600", "O 2.341 7.678 5.234", "O 8.310 5.106 2.322", "O 11.152 1.162 0.857", "O 1.164 10.010 5.838", "O 9.989 7.594 0.806", "O 11.858 11.630 0.018", "O 11.733 7.397 10.634", "O 8.066 6.942 11.725", "O 5.438 7.745 7.093", "O 0.952 5.430 11.852", "O 2.477 0.386 3.330", "O 5.950 4.201 3.675", "O 2.987 2.508 7.778", "O 6.483 9.824 4.434", "O 13.145 3.054 7.659", "O 5.169 7.287 11.722", "O 1.828 4.186 6.063", "O 0.635 3.555 3.553", "O 11.780 4.361 10.592", "O 8.554 0.019 5.483", "O 3.796 9.139 10.461", "O 4.389 4.947 6.287", "O 11.920 4.166 5.583", "O 3.481 5.368 12.631", "O 0.244 1.399 5.524", "O 8.308 7.834 5.984", "O 11.175 6.692 6.772", "O 3.162 4.741 9.927", "O 7.453 10.274 6.868", "O 2.755 7.877 0.132", "O 7.230 9.609 11.998", "O 11.462 4.845 2.517", "O 3.717 12.665 11.463", "O 4.872 10.784 8.075", "O 8.995 1.665 9.111", "O 12.709 8.914 12.618", "O 3.444 2.813 4.260", "O 8.289 1.378 1.735", "O 7.211 5.280 6.359", "O 0.277 0.496 12.135", "O 7.290 13.105 8.079", "O 6.242 9.096 9.613", "O 1.959 11.008 0.135", "O 12.195 1.082 9.592", "O 2.395 6.138 7.619", "O 5.614 1.460 2.552", "O 3.799 11.486 2.132", "O 6.289 4.724 11.480", "O 6.168 2.218 9.312", "O 9.357 10.404 4.879", "O 3.930 10.270 5.628", "O 10.552 2.163 11.463", "O 13.022 12.393 7.750", "O 12.770 11.996 4.967", "O 0.184 1.417 2.066", "O 10.266 12.834 8.127", "O 8.323 6.988 9.030", "O 5.790 0.180 0.202", "O 3.931 2.679 11.782"], "greatest_shear_stress_from_being_held_cubic_GPa": 1.1}, "network_in_r²SCAN": {"percent_of_atoms_by_their_number_of_bonds": {"In": {"5": 36, "6": 64}, "Ga": {"4": 44, "5": 53, "6": 3}, "O": {"3": 59, "4": 41}}, "bonds'_quartiles_Å": {"In–O": [2.104, 2.158, 2.238], "Ga–O": [1.847, 1.885, 1.948]}, "percent_of_linked_polyhedra_that_share": {"a corner": 74, "an edge": 26, "a face": 1}, "radius_of_a_cell's_widest_void_to_the_nuclei_Å": 2.6, "Bragg_strength": 0.14, "percent_of_crystal-like_atoms": 2, "mean_Bader_charges_e": {"In": 1.96, "Ga": 1.95, "O": -1.3}}, "edge_states_in_HSE06": {"highest_filled": {"atoms_that_it_is_spread_over": 5, "percent_on": {"In": 3, "Ga": 2, "O": 95}}, "lowest_empty": {"atoms_that_it_is_spread_over": 159, "percent_on": {"In": 30, "Ga": 17, "O": 53}}}, "warnings_on_these_values": ["permittivities: soft_polar_mode"], "values": {"gap, in eV": {"r²SCAN": 1.57, "TASK": 2.58, "HSE06": 2.59, "HISS": 3.54, "DD-PBE0": 3.52, "DD-RSH-CAM": 4.23, "G₀W₀ on r²SCAN": 2.98}, "valence edge against a reference at the O atoms, in eV": {"r²SCAN": -10.32, "TASK": -10.85, "HSE06": -11.05, "HISS": -12.08, "DD-PBE0": -11.64, "DD-RSH-CAM": -12.36}, "conduction edge against a reference at the O atoms, in eV": {"r²SCAN": -8.75, "TASK": -8.27, "HSE06": -8.46, "HISS": -8.55, "DD-PBE0": -8.11, "DD-RSH-CAM": -8.13}, "electron's effective mass, in m₀": {"r²SCAN": 0.238, "TASK": 0.291, "HSE06": 0.258}, "optical permittivity ε∞": {"r²SCAN": 3.98, "DD-PBE0": 3.63}, "ions' part of the static permittivity": {"r²SCAN": 9.2}, "density, in g/cm³": {"r²SCAN": 6.03}, "mean In–O bond, in Å": {"r²SCAN": 2.188}, "mean Ga–O bond, in Å": {"r²SCAN": 1.916}, "mean number of bonds of In": {"r²SCAN": 5.64}, "mean number of bonds of Ga": {"r²SCAN": 4.58}, "mean number of bonds of O": {"r²SCAN": 3.41}}, "ageing_in_r²SCAN": {"trials": 396, "of_which_lowered_the_cell": 0, "lower_forms_taken": 0, "each_cell's_fall_in_energy_eV": [0.0], "like_trials_afterwards_at_random_sites": 24, "falls_of_over_0.04_eV_in_those": []}, "note_on_the_runs": "A run of the ageing, or of its test, holds dozens to hundreds of relaxations, of which only the longest gives the steps and atoms below. A figure in a warning there is one run's.", "run_times": ["anneals by molecular dynamics, and relaxations with a learned potential, and not DFT, 7 runs (180 atoms): 117 to 1,114 s each on one shared H100.", "r²SCAN relaxation of the atoms and the volume, in our DFT code (180 atoms): 10 s on one H200.", "r²SCAN relaxations that age the cell, in our DFT code, 2 runs (179 atoms): 183 to 1,215 s each on one H200.", "permittivities by perturbation theory, in r²SCAN and then DD-PBE0, in our DFT code (180 atoms): 199 s on one H200.", "single points in r²SCAN, TASK, HSE06, HISS, DD-PBE0, DD-RSH-CAM, with the search for lower states, in our DFT code (180 atoms): 224 s on one H200.", "G₀W₀ on r²SCAN, in our DFT code (180 atoms): 46 s on one H200.", "effective masses by perturbation theory, in r²SCAN, TASK and HSE06, in our DFT code (180 atoms): 28 s on one H200.", "r²SCAN relaxations that test the cell's ageing, in our DFT code (179 atoms): 91 s on one H200."]}